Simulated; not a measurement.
{"formula": "Ni2AuSe4", "space_group": "P-1", "property": "optical response and colour of a metal", "method": {"name": "r²SCAN", "program": "dft", "known_error": "In our tests on 21 metals, its reflectance near 633 nm missed the measured one by 4 percentage points in the median, but by 19 to 28 in copper, TiN and AuAl₂, and in an earlier test by 38 in VN."}, "notes": ["The spectrum is that of independent particles, without local fields or spin–orbit coupling. The free electrons' damping isn't calculated, but taken as 0.1 eV. The transitions between bands are smeared by 0.1 eV, and their lifetimes, which would smooth peaks and dips, are left out.", "A reflectance is a flat surface's at normal incidence, and the colour is that of its mirror reflection in daylight. They and ε are means over polarisations. The film is free-standing and has that mean ε, and the sunlight is AM1.5G. The sphere is far smaller than the wavelength, and a value for a range is a mean over photon energy.", "The lowest plasmon is taken as the first energy at which ε₁ rises through zero with an ε₂ under 2, or under 5 if that zero is sharp. The strongest peak of energy loss can lie far higher. Over 8 eV ε₁ often grazes zero, so the plasmon can be many eV wide, and another zero could have counted. Its energy hasn't been tested against measurement."], "values": {"unscreened_plasma_energy_of_free_electrons_eV": 2.72, "least_unscreened_plasma_energy_over_polarisations_eV": 1.96, "polarisation_of_plasmon_and_onset": "in the direction in which the crystal conducts best", "lowest_plasmon_eV": 18.42, "interband_onset_eV": null, "reflectance_percent": {"450 nm": 32, "550 nm": 42, "633 nm": 47, "650 nm": 47}, "permittivity_at_633_nm": {"ε1": -1.3, "ε2": 13}, "interband_ε2": {"0.5 eV": 27, "0.75 eV": 29, "1 eV": 22, "1.25 eV": 18, "1.5 eV": 17, "2 eV": 12, "3 eV": 5.4, "5 eV": 5.6}, "plasmonic_quality_−ε1/ε2_at_633_nm": 0.1, "colour_CIELAB": {"L*": 71, "a*": 0, "b*": 12, "C*": 12}, "sunlight_absorbed_by_an_opaque_piece_percent": 53, "daylight_through_a_10_nm_film_percent": 42, "width_of_hyperbolic_range_eV": 0.0, "absorption_of_a_small_sphere_in_water_um2_per_um3": {"400 to 700 nm": 24, "700 to 1350 nm": 8.1}, "mean_interband_ε2_from_800_to_2500_nm": 22}, "structure": {"cell": {"a": 3.838, "b": 6.381, "c": 6.491, "alpha": 79.15, "beta": 78.64, "gamma": 84.69}, "sites": [["Ni", "2i", 0.3514, 0.4624, 0.2878], ["Au", "1a", 0, 0, 0], ["Se", "2i", 0.1745, 0.6833, 0.5367], ["Se", "2i", 0.4599, 0.2604, 1.0095]], "relaxed_in": "r²SCAN", "starting_structure": "a calculated one from the Alexandria database"}, "ground_state": {"method": "r²SCAN", "program": "dft", "energy_above_hull_meV_per_atom": 85, "magnetic_order": "none"}, "notes_on_the_results": {"notes": ["The free electrons' plasma energy is 2.72 eV (3.5 at 7° from a, 2.4 at 9° from b and 2.0 nearly perpendicular to the ab plane). The plasmon is given for light polarised in the direction in which the crystal conducts best. That polarisation's ε₁ first rises through zero at 1.01 eV, but with an ε₂ of 22 that is too damped to count as a plasmon. The lowest zero that is sharp, or has little loss, is the plasmon at 18.42 eV.", "Up to 8 eV, the mean ε₂ of the transitions between bands has a local peak of 6.6 at 4.4 eV. For light polarised in the direction in which the crystal conducts best, the ε₂ of the transitions between bands is already over 1 at 0.3 eV, the lowest energy that is looked at, so no onset is given. A clear window, in which it stays under 1 just above the plasmon, is looked for only where the plasmon lies under 5 eV.", "At 633 nm, by axis, ε is −4.9 + 15i at 27° from a, 0.36 + 13i at 18° from b and 0.77 + 11i at 16° from c. Depending on the polarisation, the reflectance runs from 34 to 56%, a contrast of 22 points.", "The absorption of a small sphere of it in water has no strong, clear peak between 0.5 and 5 eV, but rises to 51 μm² per μm³ by 5 eV. The sphere's plasmon needs ε₁ near −3.5 and a small ε₂.", "From 0.33 eV to 3.31 eV, ε₁ is negative for one polarisation and positive for another, and that is the widest of several such stretches. But to count as hyperbolic it has to be larger in size than ε₂ in both, and no such range is 0.05 eV wide. Within that stretch it comes nearest at 0.60 eV, where ε is −16 + 23i at 21° from a and 16 + 35i at 23° from b."]}, "run_times": {"this_property": ["r²SCAN single point with independent-particle optics (7 atoms, 396 k-points, 115 bands, k·p interpolation between the k-points): 89 s on 16 vCPUs (Intel Xeon)."]}}